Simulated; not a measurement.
{"material": "amorphous Ge₃₂Sb₁₆Se₃₁Te₂₁", "family": "infrared chalcogenide glasses", "design": {"base": "Ge", "second": "Sb", "second_percent": 16, "third": "Se", "third_percent": 31, "fourth": "Te", "fourth_percent": 21}, "nominal_atomic_percent": {"Ge": 32.0, "Sb": 16.0, "Se": 31.0, "Te": 21.0}, "method": "One cell of this glass, which learned potentials quenched from the melt and DFT then relaxed. One cell's values scatter about the glass's. The melts were cooled under a load, which was chosen to bring six trial glasses near their measured densities. So fast a quench leaves more disorder than a real glass has, and the composition may really crystallise or unmix. VASP then calculated the cells in r²SCAN+rVV10 at one k-point, without spin. A learned potential proposes how the ions follow a strain or a field, and directions in which it slides are pinned. That can leave one cell's modulus a fifth too high. The moduli are Voigt's averages, an upper bound. Neighbours are counted within 0.4 Å of the sum of their covalent radii but not across four-membered rings, and their means are over the atoms. The mean bond length averages each kind of bond's median. The formation energy is from the elements' crystals and molecules, with no correction. The electrons' responses are plain r²SCAN's. The spectrum is of independent electrons on a finer mesh, with the empty bands raised by HSE06's shift. Tauc's line is fitted where α is 100,000 to 400,000 per cm. The index is at 1550 nm, from that spectrum alone. The index leaves out the defects' absorption, below the Tauc gap or under 0.25 eV in r²SCAN. A nearly gapless cell's index can be a fifth from the others'.", "check_against_measurements": {"summary": "Against measurements on chalcogenide films and glasses, this method's mean error, and its root-mean-square error in a change, were: density 3% low and 4% (32 cases, and 1 with no value); Young's modulus 14% low and 20% (32 cases); index 7% high and 11% (18 cases); dielectric constant κ 4% high and 24% (8 cases, and 2 with no value); Tauc gap 22% low and 29% (27 cases). Over amorphous materials of all sorts, they were 1% high and 2% for 50 bond lengths, and 1% high and 13% for 53 coordination numbers. Between like materials the Tauc gap did no better than predicting no change. There were too few cases to judge dielectric constant κ. No formation energy or thermal conductivity was compared.", "properties": {"density": {"bar": "met", "least_change_taken_as_resolved": "10%"}, "Young's modulus": {"bar": "missed, with an error in a change of 20%, against a bar of 13% and 44% for predicting no change", "least_change_taken_as_resolved": "22%"}, "refractive index": {"bar": "missed, with an error in a change of 11%, against a bar of 3.5% and 22% for predicting no change", "least_change_taken_as_resolved": "13%"}, "mean bond length": {"bar": "missed, with an error in a change of 2.7% among films, against a bar of 2% and 22% for predicting no change", "least_change_taken_as_resolved": "4%"}, "mean coordination number": {"bar": "missed, with an error in a change of 13% (15% among films), against a bar of 10% and 69% for predicting no change", "least_change_taken_as_resolved": "17%"}}, "failed": {"Tauc gap, between like materials": "an error in a change of 29%, against a bar of 9% and 24% for predicting no change"}}, "atoms_in_the_cell": {"Ge": 32, "Sb": 16, "Se": 31, "Te": 21}, "density_g_per_cm3": 5.225, "youngs_modulus_gpa": 26.043, "mean_coordination": 2.82, "mean_bond_length_angstrom": 2.616, "formation_energy_ev_per_atom": -0.059, "bulk_modulus_gpa": 20.405, "shear_modulus_gpa": 10.116, "failures": [], "structure_from_the_learned_potential": {"cubic_cell_side_angstrom": 14.348, "positions_angstrom": {"Ge": [[11.173, 10.668, 5.225], [0.219, 5.02, 7.77], [12.119, 0.213, 11.453], [9.687, 0.368, 12.154], [8.161, 13.661, 6.209], [13.264, 5.192, 2.972], [4.413, 12.041, 5.093], [3.683, 8.55, 3.383], [10.8, 3.508, 8.999], [14.11, 12.793, 2.02], [7.118, 2.088, 5.778], [0.615, 3.684, 3.96], [11.573, 6.757, 4.123], [1.65, 4.964, 5.766], [13.993, 12.955, 10.934], [8.133, 5.361, 4.764], [13.292, 1.588, 1.392], [3.48, 6.945, 10.343], [6.599, 12.289, 1.691], [11.544, 3.77, 12.559], [7.215, 0.255, 9.469], [2.673, 14.044, 8.97], [0.865, 3.398, 0.582], [2.869, 1.733, 5.733], [5.877, 7.57, 0.704], [10.091, 11.122, 8.656], [11.663, 6.213, 6.574], [11.437, 5.305, 0.228], [7.797, 10.29, 8.18], [2.107, 0.468, 3.613], [11.268, 14.274, 1.339], [4.183, 4.596, 13.188]], "Sb": [[12.266, 5.314, 10.527], [2.167, 8.8, 7.162], [0.499, 10.692, 4.825], [4.336, 1.347, 0.978], [9.437, 6.309, 2.549], [13.116, 0.095, 7.391], [8.464, 2.365, 2.796], [0.607, 4.298, 10.324], [8.797, 11.702, 4.402], [4.465, 9.321, 11.099], [4.466, 2.93, 8.609], [7.212, 6.277, 7.118], [9.188, 8.907, 13.532], [3.099, 12.296, 13.096], [12.613, 9.261, 11.04], [3.28, 10.252, 0.844]], "Se": [[12.649, 1.628, 9.546], [4.869, 0.918, 6.797], [2.367, 3.055, 13.035], [11.58, 9.784, 7.406], [6.422, 3.96, 3.865], [14.131, 1.413, 4.031], [13.036, 1.869, 12.955], [11.724, 8.193, 13.266], [4.255, 9.539, 5.671], [12.374, 9.016, 3.887], [12.072, 12.148, 0.781], [1.435, 0.133, 11.066], [2.026, 12.834, 5.407], [8.15, 13.179, 11.232], [11.696, 3.479, 2.024], [1.428, 1.67, 7.722], [4.231, 12.059, 2.548], [5.839, 7.395, 3.094], [10.685, 11.02, 10.949], [9.185, 0.172, 0.132], [13.567, 7.222, 7.644], [3.791, 4.016, 5.693], [12.848, 12.385, 4.886], [0.709, 10.509, 2.206], [9.585, 3.422, 5.068], [3.512, 6.7, 7.961], [4.901, 5.067, 10.919], [14.236, 10.993, 12.25], [13.942, 12.32, 8.622], [2.444, 3.648, 2.39], [1.24, 6.704, 11.12]], "Te": [[14.12, 5.944, 0.542], [7.097, 8.681, 10.111], [9.221, 2.889, 11.589], [1.495, 7.104, 4.316], [3.478, 6.879, 14.233], [10.209, 13.658, 7.979], [6.192, 0.547, 3.107], [1.316, 13.941, 0.142], [6.07, 10.048, 14.207], [10.211, 0.08, 3.783], [7.23, 3.54, 8.214], [12.554, 3.728, 6.623], [2.929, 10.656, 9.231], [6.14, 3.313, 14.322], [4.773, 0.931, 10.612], [9.723, 6.483, 8.376], [5.588, 13.614, 13.769], [7.853, 9.225, 5.819], [7.78, 6.393, 13.647], [9.286, 9.044, 1.978], [6.328, 12.438, 7.915]]}}, "structure_relaxed_by_dft": {"cubic_cell_side_angstrom": 14.402, "positions_angstrom": {"Ge": [[11.12, 10.826, 5.151], [0.166, 5.148, 7.725], [12.175, 0.135, 11.394], [9.74, 0.174, 12.154], [7.976, 13.646, 6.254], [13.377, 5.307, 2.717], [4.29, 12.192, 5.089], [3.752, 8.645, 3.373], [10.732, 3.83, 8.967], [0.048, 12.834, 2.126], [7.143, 2.096, 5.892], [0.629, 3.77, 3.807], [12.038, 6.865, 4.32], [1.6, 5.013, 5.7], [14.079, 12.975, 10.942], [8.438, 5.355, 4.914], [13.368, 1.545, 1.367], [3.543, 6.96, 10.311], [6.465, 12.717, 1.857], [11.587, 3.632, 12.586], [7.238, 0.094, 9.389], [2.728, 14.053, 8.989], [0.899, 3.373, 0.467], [2.819, 1.686, 5.598], [5.903, 7.539, 0.756], [10.074, 11.167, 8.669], [11.615, 6.813, 6.893], [11.498, 5.244, 0.119], [7.786, 10.265, 8.267], [1.672, 0.095, 3.564], [11.326, 14.301, 1.29], [4.261, 4.668, 13.139]], "Sb": [[12.442, 5.219, 10.638], [2.243, 8.861, 7.1], [0.197, 10.539, 4.924], [4.12, 1.491, 0.807], [9.828, 6.309, 2.782], [13.488, 0.226, 7.457], [8.313, 2.47, 2.777], [0.694, 4.205, 10.201], [8.729, 11.869, 4.249], [4.426, 9.346, 11.189], [4.522, 2.954, 8.592], [7.405, 6.38, 7.237], [9.254, 8.931, 13.711], [3.227, 12.351, 13.068], [12.634, 9.359, 11.063], [3.405, 10.353, 0.81]], "Se": [[12.589, 1.604, 9.518], [4.808, 0.933, 6.833], [2.546, 2.992, 13.022], [11.589, 9.856, 7.344], [6.542, 4.123, 4.018], [14.056, 1.587, 4.125], [13.083, 1.77, 12.98], [11.718, 8.145, 13.24], [4.354, 9.69, 5.616], [12.335, 9.259, 3.681], [12.357, 12.181, 1.089], [1.511, 0.061, 11.109], [1.881, 12.767, 5.523], [8.102, 13.115, 11.237], [11.813, 3.478, 1.955], [1.412, 1.669, 7.757], [4.078, 12.272, 2.535], [5.756, 7.219, 3.118], [10.731, 11.113, 10.969], [9.325, 13.885, 14.397], [13.808, 7.408, 7.931], [3.729, 4.009, 5.707], [12.877, 12.494, 4.943], [0.854, 10.54, 2.37], [9.617, 3.199, 5.071], [3.619, 6.784, 7.922], [5.061, 5.15, 10.916], [14.277, 11.028, 12.316], [14.022, 12.375, 8.635], [2.507, 3.756, 2.286], [1.332, 6.6, 11.121]], "Te": [[14.227, 5.868, 0.18], [7.099, 8.811, 10.32], [9.201, 2.715, 11.861], [1.589, 7.222, 4.269], [3.5, 6.918, 14.199], [10.128, 13.648, 7.88], [5.915, 0.802, 3.144], [1.308, 13.922, 0.004], [6.153, 10.085, 0.082], [10.087, 14.376, 3.682], [7.3, 3.459, 8.315], [12.389, 4.062, 6.716], [2.879, 10.621, 9.301], [6.134, 3.383, 0.0], [4.792, 0.909, 10.594], [9.647, 6.509, 8.968], [5.621, 13.765, 13.81], [7.968, 9.063, 5.97], [7.886, 6.394, 13.83], [9.175, 8.985, 2.167], [6.207, 12.315, 7.956]]}}, "run_times": ["melt and quench on a learned NEP in LAMMPS, and an anneal on PET-MAD-S 1.6, 6 runs (100 atoms): 666 to 1,255 s each on 4 vCPUs (AMD EPYC, Intel Xeon).", "r²SCAN+rVV10 relaxation in VASP, 6 runs (100 atoms): 450 to 1,329 s each on 16 vCPUs (AMD EPYC, Intel Xeon).", "r²SCAN response to a field in VASP, 3 runs (100 atoms): 1,581 to 3,539 s each on 16 vCPUs (AMD EPYC, Intel Xeon).", "r²SCAN+rVV10 force constants in VASP, 3 runs (100 atoms): 361 to 486 s each on 16 vCPUs (AMD EPYC, Intel Xeon).", "r²SCAN+rVV10 elastic constants in VASP, 6 runs (100 atoms): 641 to 1,230 s each on 16 vCPUs (AMD EPYC, Intel Xeon).", "HSE06 levels in VASP, 4 runs (100 atoms): 153 to 192 s each on 16 vCPUs (AMD EPYC, Intel Xeon).", "r²SCAN optical spectrum in VASP, 4 runs (100 atoms): 334 to 633 s each on 16 vCPUs (AMD EPYC, Intel Xeon).", "r²SCAN response to a field in VASP, with no result: 76 s on 16 vCPUs (Intel Xeon)."]}